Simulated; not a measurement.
{"material": "NiAl(110) on Ca-ended CaSnO₃(010) (orthorhombic perovskite structure)", "family": "metal films on ceramics with which they would react", "design": {"metal": "NiAl(110)", "substrate": "CaSnO3(010):Ca"}, "interface": "NiAl(110) on Ca-ended CaSnO₃(010) (orthorhombic perovskite structure)", "metal_structure": "caesium chloride", "model": "A clean film on a clean face, at 0 K. It is strained to a common cell with at least six of its atoms to a layer, and never to a smaller one or a multiple of that, even where the two lattices match, so it usually meets the face at many different sites. The work of adhesion is the work to part them, or twice the metal's surface energy if that is less. The contact angle follows from it by the Young–Dupré equation.", "method": "r²SCAN+rVV10 with PAW at 450 eV, in the DFT code. The learned potential PET-MAD searched for the face's reconstruction and the film's placing, and DFT relaxed the lowest that it found, with the ceramic's lower half held and the film's outer layers rigid. There is no dipole correction. Each material's crystal and surface energy, and an insulator's band edges, were calculated once beforehand, and aren't among this design's timed runs.", "check_against_measurements": {"summary": "This method failed its check. On 45 pairs that would react, changes in the work of adhesion were 1.3 J/m² from those of liquid drops, mostly read at second hand, where 0.45 was allowed and predicting none gives 0.94. Under half of the large changes had the right sign. The drops' works were divided by 0.78, for temperature. A real drop lies on the products of its reaction, while this film lies on the unreacted crystal. The angle was not scored, and the height and any barrier are unchecked.", "properties": {}}, "known_limit": "The work to part is the strained film's, while the metal's surface energy is the unstrained one. The contact angle, the cap on the work of adhesion and any interface energy therefore mix the two, and may be biased where the strain changes the film's area by over 5%, as it does in this cell. The size of that bias wasn't calculated.", "warnings": ["This face's ending names its highest atoms, or an ionic crystal's highest cation, which needn't make up its whole outer plane.", "A barrier below about 1 eV may be no barrier at all, since r²SCAN's Fermi level stops near its own conduction edge, which lies up to 0.8 eV below HSE06's.", "The film is perfectly ordered, and none of its elements is let gather at a face. Its contact angle is only formal."], "caution": "Some of these results are doubtful; see the notes after them.", "work_of_adhesion_J_per_m2": 1.24, "work_to_part_J_per_m2": 1.24, "work_to_part_before_sides_relax_J_per_m2": 1.98, "work_to_part_by_PET_MAD_J_per_m2": 1.04, "given_back_as_sides_relax_J_per_m2": {"film": 0.53, "ceramic": 0.22}, "contact_angle_degrees": 112, "metal_surface_energy_J_per_m2": 2.0, "ceramic_surface_energy_mean_of_both_faces_J_per_m2": 1.57, "first_layer_above_highest_ceramic_atom_angstrom": 2.51, "first_layer_to_nearest_ceramic_atom": {"Al–Ca": {"least_angstrom": 2.98, "mean_angstrom": 3.1, "film_atoms": 6, "film_atoms_near_the_least": 6, "near_means_within_angstrom": 0.35}, "Al–O": {"least_angstrom": 1.84, "mean_angstrom": 2.71, "film_atoms": 6, "film_atoms_near_the_least": 3, "near_means_within_angstrom": 0.35}, "Al–Sn": {"least_angstrom": 3.79, "mean_angstrom": 4.61, "film_atoms": 6, "film_atoms_near_the_least": 3, "near_means_within_angstrom": 0.35}, "Ni–Ca": {"least_angstrom": 3.24, "mean_angstrom": 3.37, "film_atoms": 6, "film_atoms_near_the_least": 6, "near_means_within_angstrom": 0.35}, "Ni–O": {"least_angstrom": 3.15, "mean_angstrom": 3.43, "film_atoms": 6, "film_atoms_near_the_least": 3, "near_means_within_angstrom": 0.35}, "Ni–Sn": {"least_angstrom": 5.07, "mean_angstrom": 5.16, "film_atoms": 6, "film_atoms_near_the_least": 6, "near_means_within_angstrom": 0.35}}, "in_the_top_angstrom_of_a_cell_of_the_bare_face": "2 O and 2 Ca", "area_angstrom2": 62.3, "film_principal_strains": [-0.0379, -0.0645], "angle_as_laid_between_film_shortest_in_plane_bond_and_face_shortest_repeat_degrees": 54.0, "k_mesh": [5, 2, 1], "electron_barrier_with_HSE06_edges_eV": 0.24, "ceramic_HSE06_gap_on_its_mesh_eV": 4.28, "barrier_range_over_the_middle_atoms_eV": 0.75, "barrier_definition": "The bulk's HSE06 conduction edge, lined up on the electrostatic potential at the slab's middle atoms, less the slab's r²SCAN+rVV10 Fermi level. The range is the span of those atoms' line-ups. That span is between single sites of a thin, relaxed slab, and isn't the mean's error. In 173 test designs the innermost atoms alone moved the mean by at most about 0.25 eV.", "bulk_HSE06_and_r2SCAN_edges_seconds_on_16_CPUs": 194, "crystals": ["CaSnO₃ is indexed in Pnma, with a = 5.670 Å, b = 7.870 Å, c = 5.498 Å, as DFT relaxed it. It started from the Crystallography Open Database's entry 9015404, which PET-MAD relaxed first.", "NiAl is indexed in Pm-3m, with a = 2.857 Å, as DFT relaxed it. It started from the Crystallography Open Database's entry 9008802, which PET-MAD relaxed first."], "structure_relaxed_by_PET_MAD": {"cell_angstrom": [[5.498, 0.0, 0.0], [0.0, 11.341, 0.0], [0.0, 0.0, 34.247]], "elements": ["Ca", "Ca", "Ca", "Ca", "O", "O", "O", "O", "O", "O", "O", "O", "Sn", "Sn", "Sn", "Sn", "O", "O", "O", "O", "Ca", "Ca", "Ca", "Ca", "O", "O", "O", "O", "O", "O", "O", "O", "Sn", "Sn", "Sn", "Sn", "O", "O", "O", "O", "Ca", "Ca", "Ca", "Ca", "O", "O", "O", "O", "O", "O", "O", "O", "Sn", "Sn", "Sn", "Sn", "O", "O", "O", "O", "Ca", "Ca", "Ca", "Ca", "O", "O", "O", "O", "O", "O", "O", "O", "Sn", "Sn", "Sn", "Sn", "O", "O", "O", "O", "Al", "Al", "Al", "Al", "Al", "Al", "Ni", "Ni", "Ni", "Ni", "Ni", "Ni", "Al", "Al", "Al", "Al", "Al", "Al", "Ni", "Ni", "Ni", "Ni", "Ni", "Ni", "Al", "Al", "Al", "Al", "Al", "Al", "Ni", "Ni", "Ni", "Ni", "Ni", "Ni", "Al", "Al", "Al", "Al", "Al", "Al", "Ni", "Ni", "Ni", "Ni", "Ni", "Ni"], "positions_angstrom": [[2.866, 11.285, 19.468], [2.803, 5.248, 19.652], [5.451, 8.313, 19.637], [5.493, 2.448, 19.571], [3.188, 8.991, 19.85], [3.149, 2.653, 19.826], [5.066, 5.889, 19.864], [5.081, 0.228, 19.604], [1.712, 6.843, 18.362], [1.674, 1.155, 17.977], [1.038, 9.611, 18.099], [1.168, 4.019, 18.321], [2.725, 8.543, 17.782], [2.748, 2.833, 17.703], [0.002, 11.339, 17.673], [0.071, 5.702, 17.821], [3.774, 10.238, 17.296], [3.832, 4.589, 17.559], [4.461, 7.432, 17.525], [4.451, 1.787, 17.297], [2.839, 5.935, 15.757], [2.794, 0.316, 15.69], [5.439, 8.784, 15.769], [5.443, 3.127, 15.665], [2.209, 8.217, 15.804], [2.207, 2.721, 15.745], [0.55, 11.105, 15.727], [0.549, 5.468, 15.842], [4.408, 7.333, 14.273], [4.395, 1.666, 14.213], [3.827, 10.173, 14.224], [3.873, 4.502, 14.26], [-0.015, -0.03, 13.753], [0.002, 5.671, 13.776], [2.756, 8.484, 13.783], [2.76, 2.83, 13.751], [1.068, 9.595, 13.398], [1.073, 3.957, 13.402], [1.695, 6.762, 13.412], [1.67, 1.116, 13.403], [2.671, 11.034, 11.799], [2.671, 5.364, 11.799], [0.078, 8.199, 11.799], [0.078, 2.528, 11.799], [3.321, 8.724, 11.799], [3.321, 3.053, 11.799], [4.925, 5.888, 11.799], [4.925, 0.218, 11.799], [1.653, 6.813, 10.271], [1.653, 1.143, 10.271], [1.094, 9.648, 10.271], [1.094, 3.978, 10.271], [2.748, 8.496, 9.84], [2.748, 2.826, 9.84], [5.497, 11.331, 9.84], [5.497, 5.661, 9.84], [3.848, 10.178, 9.361], [3.848, 4.507, 9.361], [4.397, 7.342, 9.36], [4.397, 1.672, 9.36], [2.863, 5.959, 7.794], [2.863, 0.289, 7.794], [5.381, 8.794, 7.794], [5.381, 3.124, 7.794], [2.163, 8.29, 7.878], [2.163, 2.62, 7.878], [0.584, 11.125, 7.878], [0.584, 5.455, 7.878], [4.324, 7.276, 6.255], [4.324, 1.606, 6.255], [3.92, 10.112, 6.255], [3.92, 4.441, 6.255], [0.097, 0.029, 5.933], [0.097, 5.699, 5.933], [2.649, 8.534, 5.933], [2.649, 2.864, 5.933], [1.015, 9.614, 5.5], [1.015, 3.944, 5.5], [1.73, 6.779, 5.5], [1.73, 1.109, 5.5], [5.516, 5.746, 21.609], [5.666, 1.957, 22.621], [5.673, 9.62, 22.567], [8.376, 5.792, 22.662], [8.401, 2.247, 21.601], [8.418, 9.25, 21.633], [6.922, 7.603, 22.62], [6.944, 3.955, 22.58], [7.196, 0.119, 22.52], [4.33, 7.636, 22.7], [4.294, 3.909, 22.665], [4.138, 0.118, 22.56], [5.649, 7.671, 24.672], [5.647, 3.901, 24.646], [5.652, 0.112, 24.572], [8.382, 7.693, 24.617], [8.381, 3.877, 24.611], [8.398, 0.115, 24.6], [7.012, 5.783, 24.716], [7.023, 2.0, 24.694], [7.023, 9.57, 24.683], [4.272, 5.783, 24.709], [4.271, 2.003, 24.692], [4.273, 9.567, 24.677], [5.646, 5.785, 26.726], [5.646, 2.005, 26.726], [5.646, 9.565, 26.726], [8.395, 5.785, 26.726], [8.395, 2.005, 26.726], [8.395, 9.565, 26.726], [7.021, 7.675, 26.726], [7.021, 3.895, 26.726], [7.021, 0.115, 26.726], [4.272, 7.675, 26.726], [4.272, 3.895, 26.726], [4.272, 0.115, 26.726], [5.646, 7.675, 28.747], [5.646, 3.895, 28.747], [5.646, 0.115, 28.747], [8.395, 7.675, 28.747], [8.395, 3.895, 28.747], [8.395, 0.115, 28.747], [7.021, 5.785, 28.747], [7.021, 2.005, 28.747], [7.021, 9.565, 28.747], [4.272, 5.785, 28.747], [4.272, 2.005, 28.747], [4.272, 9.565, 28.747]]}, "structure_relaxed_by_DFT": {"cell_angstrom": [[5.498, 0.0, 0.0], [0.0, 11.341, 0.0], [0.0, 0.0, 34.247]], "elements": ["Ca", "Ca", "Ca", "Ca", "O", "O", "O", "O", "O", "O", "O", "O", "Sn", "Sn", "Sn", "Sn", "O", "O", "O", "O", "Ca", "Ca", "Ca", "Ca", "O", "O", "O", "O", "O", "O", "O", "O", "Sn", "Sn", "Sn", "Sn", "O", "O", "O", "O", "Ca", "Ca", "Ca", "Ca", "O", "O", "O", "O", "O", "O", "O", "O", "Sn", "Sn", "Sn", "Sn", "O", "O", "O", "O", "Ca", "Ca", "Ca", "Ca", "O", "O", "O", "O", "O", "O", "O", "O", "Sn", "Sn", "Sn", "Sn", "O", "O", "O", "O", "Al", "Al", "Al", "Al", "Al", "Al", "Ni", "Ni", "Ni", "Ni", "Ni", "Ni", "Al", "Al", "Al", "Al", "Al", "Al", "Ni", "Ni", "Ni", "Ni", "Ni", "Ni", "Al", "Al", "Al", "Al", "Al", "Al", "Ni", "Ni", "Ni", "Ni", "Ni", "Ni", "Al", "Al", "Al", "Al", "Al", "Al", "Ni", "Ni", "Ni", "Ni", "Ni", "Ni"], "positions_angstrom": [[2.893, 11.298, 19.475], [2.81, 5.213, 19.652], [5.445, 8.306, 19.632], [5.51, 2.416, 19.568], [3.178, 9.002, 19.802], [3.153, 2.622, 19.779], [5.076, 5.885, 19.827], [5.108, 0.207, 19.547], [1.741, 6.804, 18.298], [1.71, 1.108, 17.918], [1.002, 9.555, 18.018], [1.16, 3.984, 18.271], [2.732, 8.54, 17.777], [2.762, 2.812, 17.698], [0.015, 11.321, 17.64], [0.074, 5.689, 17.818], [3.785, 10.22, 17.248], [3.845, 4.563, 17.527], [4.454, 7.408, 17.481], [4.458, 1.764, 17.25], [2.855, 5.953, 15.795], [2.806, 0.328, 15.696], [5.44, 8.784, 15.786], [5.446, 3.144, 15.68], [2.213, 8.218, 15.781], [2.207, 2.714, 15.731], [0.564, 11.094, 15.696], [0.556, 5.471, 15.824], [4.417, 7.347, 14.254], [4.411, 1.684, 14.195], [3.82, 10.193, 14.196], [3.867, 4.52, 14.252], [-0.009, -0.026, 13.75], [0.008, 5.678, 13.784], [2.755, 8.49, 13.788], [2.763, 2.839, 13.757], [1.077, 9.61, 13.362], [1.077, 3.967, 13.38], [1.687, 6.778, 13.38], [1.671, 1.13, 13.377], [2.671, 11.034, 11.799], [2.671, 5.364, 11.799], [0.078, 8.199, 11.799], [0.078, 2.528, 11.799], [3.321, 8.724, 11.799], [3.321, 3.053, 11.799], [4.925, 5.888, 11.799], [4.925, 0.218, 11.799], [1.653, 6.813, 10.271], [1.653, 1.143, 10.271], [1.094, 9.648, 10.271], [1.094, 3.978, 10.271], [2.748, 8.496, 9.84], [2.748, 2.826, 9.84], [5.497, 11.331, 9.84], [5.497, 5.661, 9.84], [3.848, 10.178, 9.361], [3.848, 4.507, 9.361], [4.397, 7.342, 9.36], [4.397, 1.672, 9.36], [2.863, 5.959, 7.794], [2.863, 0.289, 7.794], [5.381, 8.794, 7.794], [5.381, 3.124, 7.794], [2.163, 8.29, 7.878], [2.163, 2.62, 7.878], [0.584, 11.125, 7.878], [0.584, 5.455, 7.878], [4.324, 7.276, 6.255], [4.324, 1.606, 6.255], [3.92, 10.112, 6.255], [3.92, 4.441, 6.255], [0.097, 0.029, 5.933], [0.097, 5.699, 5.933], [2.649, 8.534, 5.933], [2.649, 2.864, 5.933], [1.015, 9.614, 5.5], [1.015, 3.944, 5.5], [1.73, 6.779, 5.5], [1.73, 1.109, 5.5], [5.519, 5.744, 21.607], [5.666, 1.948, 22.589], [5.665, 9.635, 22.53], [8.369, 5.799, 22.622], [8.397, 2.248, 21.607], [8.402, 9.246, 21.629], [6.902, 7.604, 22.578], [6.939, 3.951, 22.548], [7.205, 0.116, 22.484], [4.336, 7.642, 22.662], [4.295, 3.908, 22.632], [4.116, 0.12, 22.532], [5.645, 7.683, 24.63], [5.643, 3.898, 24.601], [5.646, 0.115, 24.52], [8.376, 7.693, 24.564], [8.375, 3.885, 24.562], [8.389, 0.118, 24.574], [7.004, 5.788, 24.673], [7.02, 2.003, 24.656], [7.02, 9.575, 24.64], [4.27, 5.788, 24.667], [4.262, 2.005, 24.649], [4.262, 9.573, 24.635], [5.64, 5.79, 26.68], [5.64, 2.009, 26.68], [5.64, 9.57, 26.68], [8.389, 5.79, 26.68], [8.389, 2.009, 26.68], [8.389, 9.57, 26.68], [7.015, 7.68, 26.68], [7.015, 3.899, 26.68], [7.015, 0.119, 26.68], [4.266, 7.68, 26.68], [4.266, 3.899, 26.68], [4.266, 0.119, 26.68], [5.64, 7.68, 28.701], [5.64, 3.899, 28.701], [5.64, 0.119, 28.701], [8.389, 7.68, 28.701], [8.389, 3.899, 28.701], [8.389, 0.119, 28.701], [7.015, 5.79, 28.701], [7.015, 2.009, 28.701], [7.015, 9.57, 28.701], [4.266, 5.79, 28.701], [4.266, 2.009, 28.701], [4.266, 9.57, 28.701]]}, "notes_on_the_results": {"warnings": ["The first layer has been pulled out of shape. For 3 of its 6 Al, the nearest atom of the film's other layers is 3.31 to 3.34 Å away, against 2.44 Å as it was laid. Parting the film just behind that layer wasn't calculated.", "By PET-MAD's energies of known phases, these two would react, by 0.51 eV an atom. This is their contact before any new phase has grown."]}, "run_times": ["search of a film's placings with PET-MAD (128 atoms): 110 s on 16 vCPUs (AMD EPYC).", "r²SCAN+rVV10 relaxation of a slab, 5 runs (48 to 128 atoms): 66 to 416 s each on 16 vCPUs (AMD EPYC, Intel Xeon).", "r²SCAN+rVV10 levels of a slab (128 atoms): 156 s on 16 vCPUs (Intel Xeon)."]}